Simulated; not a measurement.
{"formula": "LiAsSe2", "space_group": "P1", "property": "refractive index and optical absorption", "method": {"name": "r²SCAN by independent particles, moved to HSE06's gap, without excitons, local fields, phonons or spin–orbit coupling", "program": "dft", "known_error": "In our tests on 54 crystals with direct gaps over 1.2 eV, it missed the refractive index measured below the gap by 3% on average, while Abbe numbers were about a quarter too high, and absorption near the edge was often only half the measured."}, "notes": ["The onsets share the error of HSE06's gap. In our tests on 150 semiconductors to which it gave 1 to 4 eV, HSE06 missed the measured gap by 0.3 eV on average, and was up to about 1 eV too narrow in ionic ones.", "Coordinates of k are in the reciprocal axes of the conventional cell."], "caution": "Some of these results are doubtful; see the notes after them.", "structure": {"cell": {"a": 5.546, "b": 5.603, "c": 6.732, "alpha": 112.16, "beta": 109.68, "gamma": 91.45}, "sites": [["Li", "1a", 0, 0, 0], ["Li", "1a", 0.2525, 0.7535, 0.4938], ["As", "1a", 0.5168, 0.4265, 0.9747], ["As", "1a", 0.7827, 0.2679, 0.4894], ["Se", "1a", 0.1913, 0.2281, 0.4514], ["Se", "1a", 0.4719, 0.9928, 0.9451], ["Se", "1a", 0.7125, 0.6619, 0.4138], ["Se", "1a", 0.9362, 0.4767, 0.9233]], "relaxed_in": "r²SCAN", "starting_structure": "a calculated one from the Alexandria database"}, "values": {"refractive_index_at_long_wavelengths": 3.18, "electronic_permittivity": 10.1, "refractive_index_at_589_nm": 3.93, "refractive_index_at_589_nm_by_polarisation": {"at 30° from b": 3.64, "at 17° from a": 3.96, "at 23° from c": 4.19}, "birefringence_at_long_wavelengths": 0.286, "birefringence_at_589_nm": 0.543, "abbe_number": null, "onset_of_direct_absorption_at_1_per_μm_eV": 1.46, "onset_above_band_gap_eV": 0.12, "onset_of_direct_absorption_at_10_per_μm_eV": 2.12, "direct_absorption_at_589_nm_per_μm": 9.7, "efficiency_of_an_ideal_solar_cell_0.5_μm_thick_by_direct_absorption_percent": 28.3}, "ground_state": {"method": "r²SCAN", "program": "dft", "energy_above_hull_meV_per_atom": 12, "magnetic_order": "none"}, "notes_on_the_results": {"notes": ["Every transition is moved up by 0.34 eV, which makes the least direct gap 1.39 eV, as in HSE06. The band gap in HSE06 is 1.34 eV, and without phonons nothing is absorbed between the two.", "The transition across r²SCAN's least direct gap, at a point near k = (0.48, 0.51, −0.56), is weak: its Kane energy 2|p|²/m is 0.46 eV, as a mean over polarisations. The first transition at that point whose mean Kane energy is 1 eV or more lies 0.92 eV higher.", "Some polarisation reaches 1 per μm at 1.39 eV, and at 1.87 eV all of them do, a spread of 0.47 eV. The first polarisation lies at 20° from a and the last nearly perpendicular to the ab plane, 71° apart.", "Up to 8 eV, the mean ε₂, smoothed by 0.1 eV, has a peak of 13 at 2.9 eV.", "Light of 589 nm lies above the direct gap, so the index there is the real part of a complex one, which we haven't tested and which can change fast with the wavelength. The mean index rises by 0.3589 from 656 to 486 nm, for an Abbe number of 8.2, which doesn't count, since the crystal absorbs at or near those wavelengths.", "Sunlight (AM1.5G) offers 35.1 mA/cm² above the band gap of 1.34 eV, of which a film 500 nm thick on a mirror, with no reflection at its front, absorbs 29.7 by direct transitions. With only the radiative loss of a perfect absorber with that gap, a film's efficiency would be 28.3%.", "Spin–orbit coupling, which is left out, narrows the band gap by 0.05 eV, and may move the onsets by as much.", "The remaining notes are on the crystal's structure and ground state.", "The crystal lies 12 meV per atom above another structure of this formula, a measured one (COD 4102046) in space group Cc.", "At its size, the gap in r²SCAN is typically 20 to 40% too narrow, by our tests, and can be under half the real one."]}, "run_times": {"this_property": ["HSE06 single point with band energies (8 atoms, 100 k-points, bands at 11 k-points): 52 s on 16 vCPUs (Intel Xeon).", "r²SCAN single point with independent-particle optics (8 atoms, 100 k-points, 85 bands, k·p interpolation between the k-points): 44 s on 4 vCPUs (Intel Xeon).", "r²SCAN single point with independent-particle optics (8 atoms, 100 k-points, 1 k-point for the optics, 13 empty bands): 38 s on 4 vCPUs (Intel Xeon).", "Together these used 19 vCPU-minutes."]}}